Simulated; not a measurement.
{"step": "RhCl(CO)2* → Rh(CO)2* + Cl*", "covered_by": "H*, 12 in the cell, or 11.2 a nm²", "face": "Rh(211)", "about": "Part of a network of reactions for the thermal atomic layer deposition of Rh on itself. The slab was cut from the crystal at rev-vdW-DF2's lattice (a = 3.811 Å), and is 8.4 Å thick, with its lowest 50% of atoms held. It has (111) terraces three atoms wide, between (100) steps. In rev-vdW-DF2's tests of this slab with Cl, CO and an adatom, a finer k-mesh than the energies' moved an energy of adsorption by up to 0.02 eV (1.3%), a wider cell (where the site was the same) by 0.006 eV (0.4%), and more held layers by 0.03 eV (1.7%), where the percentages are of those energies' mean size. The clean slab has no moment in rev-vdW-DF2, but r²SCAN+rVV10 has a magnetic state that is 2 meV an atom lower, which isn't used.", "method": "Plane-wave PAW DFT in our DFT code. rev-vdW-DF2 made the structures and vibrations, from starts that learned potentials proposed, and r²SCAN+rVV10, optB88-vdW and RPBE are single points on those structures. optB88-vdW is close kin to rev-vdW-DF2, so their agreement shows little. RPBE has no dispersion, so it binds large fragments too weakly, to the slab and to each other. A star marks what is adsorbed. Energies are electronic, with no zero-point energy unless they say so. PET-MAD ran with D3 dispersion. The slab is Rh72, with its lowest 36 atoms held, in a cell of 1.07 nm² by 25 Å, with a dipole correction. Its k-mesh is 2×2 shifted for structures and 3×3 for energies, which are extrapolated from a Gaussian smearing of 0.2 eV. Each energy had a search for lower electronic states. rev-vdW-DF2's also tested for a magnet, and the other methods have spin only where it found one. In a bond or a structure the slab's atoms are marked (s) and the layer's (l), and z is from the slab's highest atom under the layer alone. Atoms count as bonded within 1.22 times the sum of their covalent radii plus 0.1 Å, and hollows of different stacking aren't told apart. Wavenumbers are with the slab held still, so by the reduced mass the stretch of a bond to one of its atoms is too low, by up to about half where that atom is much the lighter. The layer is held still too, so the stretch of a heavy atom's bond to one of its light atoms can be several times too low. The layer's copies are spectators, and whatever the equation names is added to them. Every structure has that same count, which stay whole on the slab but are arranged anew, and its energy is taken against the layer alone, as its own search arranged it, which needn't be the lowest way. What is added can squeeze the spectators into the rest of a small cell, which can cost more than on a wide face at this coverage. Only a metal atom that is added, bare or in a complex, may bond to spectators, and not if one of its ligands is their like. Any other bond to one counts as another species, and so as another step. Whether such a layer would form, or last at a process's temperature, isn't tested here. Each reactant and product is at its lowest found, in a cell of its own with the whole layer. But RhCl(CO)2* was sought by landing the free molecule, so a lower form may lie behind a barrier. A path may pass through such a form, and the values still count from the given one.", "the_layer_alone_in_rev-vdW-DF2": {"copies_by_their_bonds": {"H to 2 Rh": 7, "H to 3 Rh": 5}}, "search": "The learned potential PET-MAD began 18 scans and 40 guesses with the bonds half made, tried tops in 64 further arrangements of the spectators, and refined the lowest. DFT tried 3 of its lowest paths, and a lower one may exist. Moves between sites, of the spectators too, are taken to be faster than the step.", "known_errors": ["Against 15 barriers of small molecules on Ru, Rh, Ir and NiAl, derived from measurements (three are those of functionals that match molecular beams, one of them RPBE), the mean absolute error was 0.41 eV (46% of the mean size) in rev-vdW-DF2, 0.50 (55%) in r²SCAN+rVV10, 0.35 (39%) in optB88-vdW and 0.16 (18%) in RPBE. On average rev-vdW-DF2 put the 7 from the gas 0.56 eV (77%) too low, the 5 splittings on the surface 0.29 eV (31%) too low and the 3 recombinations 0.28 eV (22%) too high. In rev-vdW-DF2, 29 differences between them of over 0.2 eV (0.87 on average) were 58% off, and 86% had the right sign. So rev-vdW-DF2 missed our pass mark (0.2 eV and 25%, with differences under 50% off and 85% right in sign). RPBE met it. Trends between faces are barely tested. No measured case had a halogen, a precursor or a large ligand, or was on Mo or a silicide.", "In all 26 whole reactions that were checked against tabulated enthalpies (of metal halides, carbonyls and RuO₄), all four methods put the way from the gaseous precursor to the film too far uphill, by a mean 1.6 to 1.9 eV a molecule (47% to 57% of the mean size). Their spread doesn't show this error, and how it's shared among the steps is unknown.", "That check is of clean faces. Among spectators only two values were checked, water's binding among O on Ru and CO's barrier to burning among O on Rh (with 0.44 of a layer, against the measured 0.5), and the mean absolute error was 0.18 eV (20% of the mean size) in rev-vdW-DF2, 0.33 (37%) in r²SCAN+rVV10, 0.18 (21%) in optB88-vdW and 0.27 (30%) in RPBE. These are too few for a pass.", "A lower arrangement may exist. A fragment that is no step's reactant has seldom had such a start.", "Of 161 random states and tops on covered faces, a search twice as long from another seed found one lower by over 0.1 eV for 29 (18%), by 1.12 eV at most, and only a higher one for 25. It found one for 1 of the 2 that had none.", "In 14 random cases with no spin in the narrower cells, VASP's r²SCAN+rVV10 gave the saddles' heights over their two ends within 0.008 eV of this program's on average (1.0% of their mean size), and 0.04 eV at worst."], "outcome": "The top is a saddle that was converged on DFT's forces, with a negative curvature along its mode. DFT relaxations from its two sides gave the structures before and after it. Those could stop at 0.05 eV/Å, so either may be a shelf and no true minimum.", "top_above_the_reactants_eV": {"covered": {"rev-vdW-DF2": 0.45, "r²SCAN+rVV10": 0.43, "optB88-vdW": 0.5, "RPBE": 0.34, "range": "0.16 eV, 37% of their mean size (0.07 eV without RPBE)"}}, "top_above_the_free_molecule_eV": {"covered": {"rev-vdW-DF2": -3.33, "r²SCAN+rVV10": -3.8, "optB88-vdW": -3.19, "RPBE": -1.63, "range": "2.17 eV, 73% of their mean size (0.61 eV without RPBE)", "signs": "agree"}}, "rates": {"about": "By transition-state theory, at kT/h over the highest in free energy of the top and the two sides, with no tunnelling, diffusion or count of equivalent paths. Where two fragments meet, a constant is per site, and is to be multiplied by both coverages. The adsorbate's atoms vibrate harmonically on a rigid slab, with imaginary modes and those under 50 cm⁻¹ raised to that, which understates the entropy of what is loosely bound. They leave out the layer's own vibrations and the entropy of its arrangements. The products apart have no energy here, so no rise to them is counted.", "°C": [200, 300, 400], "forward": {"rev-vdW-DF2_zero_point_change_to_the_top_eV": 0.0, "rev-vdW-DF2_prefactor_over_the_top_at_300_°C_per_s": "5.1e+12", "log10_rate_constant_per_s": {"rev-vdW-DF2": [7.9, 8.8, 9.4], "r²SCAN+rVV10": [8.2, 9.0, 9.5], "optB88-vdW": [7.3, 8.3, 8.9], "RPBE": [9.1, 9.8, 10.2], "range": [1.8, 1.5, 1.3], "range_without_RPBE": [0.9, 0.7, 0.6]}}, "from_the_gas": {"about": "Of an ideal gas that is trapped at every collision, and then either leaves or takes this step, on 15 sites a nm². It assumes a free way to where the path begins, which may be a ready hole in the layer, so the real chance may be orders of magnitude lower.", "collisions_per_site_and_s_at_10_Pa": [5800.0, 5300.0, 4900.0], "log10_chance_per_collision_if_the_way_in_is_free": {"rev-vdW-DF2": [0.0, 0.0, 0.0], "r²SCAN+rVV10": [0.0, 0.0, 0.0], "optB88-vdW": [0.0, 0.0, 0.0], "RPBE": [0.0, 0.0, 0.0], "range": [0.0, 0.0, 0.0], "range_without_RPBE": [0.0, 0.0, 0.0]}}}, "in_rev-vdW-DF2": {"apart": {"RhCl(CO)2*": "Rh to 5 Rh; C to 2 Rh; Cl to 1 Rh"}, "along_the_path": {"before": {"eV_against_the_top_on_the_structures_mesh": -0.09, "parting_Rh1–Cl6_Å": 2.63, "bonded": "Rh to 5 Rh; C to 1 Rh; Cl to 3 Rh"}, "top": {"eV_against_the_top_on_the_structures_mesh": 0.0, "parting_Rh1–Cl6_Å": 3.74, "bonded": "Rh to 5 Rh; C to 1 Rh; Cl to 2 Rh"}, "after": {"eV_against_the_top_on_the_structures_mesh": -0.47, "parting_Rh1–Cl6_Å": 5.42, "bonded": "Rh to 5 Rh; C to 1 Rh; Cl to 2 Rh"}}, "at_the_top": {"bonds_to_the_slab_Å": {"Rh1–Rh(s)": [2.66, 2.67, 2.69, 2.7, 2.73], "C2–Rh(s)": [1.99], "Cl6–Rh(s)": [2.36, 2.6]}, "own_bonds_Å": {"Rh1–C2": 2.03, "C2–O3": 1.17, "Rh1–C4": 1.86, "C4–O5": 1.15}, "bader_charge_e": -0.42, "bader_charges_e": {"Rh1": 0.28, "C2": 0.84, "O3": -1.06, "C4": 0.98, "O5": -1.09, "Cl6": -0.37}, "work_function_eV": {"the_layer_alone": 5.63, "with_it": 5.89}, "wavenumbers_cm-1": "48i 35 51 59 94 114 128 144 204 237 332 356 370 410 453 468 1837 1997", "to_the_nearest_spectators_Å": ["Cl6–H(l) 2.57", "Rh1–H(l) 2.93", "Rh1–H(l) 2.95"], "structure_Å": "Rh1 0.00 0.00 0.83; C2 -1.78 -0.15 1.79; O3 -2.21 0.10 2.85; C4 1.13 -0.42 2.25; O5 1.84 -0.72 3.11; Cl6 0.32 3.62 1.73; Rh(s) -1.01 0.80 -1.50; Rh(s) 1.09 -0.87 -1.51; Rh(s) 1.40 1.66 -0.75; Rh(s) -0.30 -2.53 0.01; Rh(s) -2.44 -0.84 0.04; Rh(s) -0.65 3.38 -0.67; Rh(s) 1.79 4.23 -0.01; H(l) -1.62 4.70 0.44; H(l) -1.83 1.99 -0.32; H(l) 2.69 1.14 0.43"}}, "notes": ["On the clean face's lowest proposed path DFT found no saddle, as it only falls towards the products, so there is no top to compare."], "doubts": ["The barrier to getting through the layer from the gas has no estimate here, and may be what limits this step.", "Some of these results are doubtful; see the notes after them."], "notes_on_the_results": {"doubts": ["In rev-vdW-DF2 2 of 5 starts of RhCl(CO)2* on the clean face didn't stay as they were. The lowest of those became Rh(CO)2* + Cl*, 0.30 eV below the given state, which may be short-lived.", "On PET-MAD 28 of 112 starts of RhCl(CO)2* on the clean face broke up, so it may split as it lands. Its state is only the lowest that stayed whole."]}, "run_times": ["a search for a fragment's layers with the learned potential PET-MAD (97 atoms): 1,829 s on 16 vCPUs (AMD EPYC).", "anneals by molecular dynamics, and relaxations with a learned potential, and not DFT (84 atoms): 124 s on one shared H100.", "relaxations with a learned potential, and not DFT (84 atoms): 1 s on one shared H100.", "rev-vdW-DF2 relaxation of a slab in our DFT code, 4 runs (84 atoms): 59 to 122 s each on 16 vCPUs (AMD EPYC, Intel Xeon).", "rev-vdW-DF2 single point on a slab in our DFT code, with a search for lower electronic states, 4 runs (84 to 90 atoms): 47 to 952 s each on 16 vCPUs (AMD EPYC, Intel Xeon).", "a search for a fragment's poses with the learned potential PET-MAD (78 atoms): 1,270 s on 16 vCPUs (AMD EPYC).", "a search for a step's saddles with the learned potential PET-MAD, 2 runs (78 to 90 atoms): 686 to 1,596 s each on 16 vCPUs (AMD EPYC, Intel Xeon).", "a search for a fragment's poses among spectators with the learned potential PET-MAD (90 atoms): 806 s on 16 vCPUs (Intel Xeon).", "rev-vdW-DF2 search for a saddle and its ends in our DFT code, with the learned potential PET-MAD choosing the steps (90 atoms): 988 s on 16 vCPUs (AMD EPYC).", "r²SCAN+rVV10 single point on a slab in our DFT code, with a search for lower electronic states, 2 runs (84 to 90 atoms): 159 to 170 s each on 16 vCPUs (AMD EPYC).", "optB88-vdW single point on a slab in our DFT code, with a search for lower electronic states, 2 runs (84 to 90 atoms): 56 to 87 s each on 16 vCPUs (AMD EPYC, Intel Xeon).", "RPBE single point on a slab in our DFT code, with a search for lower electronic states, 2 runs (84 to 90 atoms): 79 to 80 s each on 16 vCPUs (AMD EPYC, Intel Xeon).", "rev-vdW-DF2 force constants of an adsorbate by finite differences in our DFT code (90 atoms): 881 s on 16 vCPUs (Intel Xeon)."]}